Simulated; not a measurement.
{"material": "ZrRu on ZnO(10-10)", "family": "contacts to zinc oxide and gallium oxide", "design": {"semiconductor": "ZnO", "face": "(10-10)", "contact": "ZrRu"}, "name": "ZrRu on ZnO(10-10)", "semiconductor": "ZnO", "semiconductor_face": "(10-10)", "contact": "ZrRu", "contact_structure": "relaxed from COD 1539013", "contact_space_group": "Pm-3m", "spin": "none, so any magnetic order is left out", "terminating_element": null, "segregated_element": null, "method": "Periodic cells of alternating semiconductor and contact, each with two interfaces and its own orientation of the contact, which takes the strain. The learned potential PET-MAD chose each cell's endings and arrangement. Our DFT code then relaxed all but the semiconductor's middle in r²SCAN (PAW, 480 eV). A barrier joins r²SCAN's Fermi level to the bulk's HSE06 band edges through the electrostatic potential in that middle, with spin–orbit coupling in the valence edge. It and the interface energy are means of the cell's two interfaces. The interface energy is against the bulk semiconductor and the strained contact, whose strain energy is the learned potential's, at the chemical potentials given, which are in the middle of any range that is left free, and against the pure element for any added atoms. That with no reservoir has each cell at the potentials that favour it least, of those that the two crystals allow. A relaxation has settled once its forces are under 0.12 eV/Å and the next step promises under 0.03 eV, or once they are under 0.35 eV/Å and two steps have gained under 0.03 eV.", "check_against_measurements": {"summary": "This method failed its comparison with measurements on such contacts. Against published electron barriers of 28 contacts on ZnO and β-Ga₂O₃, it was 0.57 eV off (root mean square), and 0.28 eV too low on average. The difference between two contacts was 0.75 eV off, which is worse than the 0.25 eV of predicting none, as it makes barriers vary with the metal far more than measured ones do. Compounds and interface energies are unchecked. That comparison came before the search was made to favour stoichiometric faces, and a rerun of most of its cases was still worse than predicting none. The calculated gaps of ZnO and β-Ga₂O₃ are only 2.50 and 4.19 eV, against a measured 3.35 (as quoted in Allen's thesis, University of Canterbury, 2008) and 4.88 (as quoted by Mock et al., Physical Review B 96, 245205, 2017), so hole barriers are probably too low. So these values are this method's, and aren't known to be a real contact's.", "properties": {}}, "notes": ["every interface is clean and at 0 K; the search lets the outer 3 to 4 Å of each crystal mix, which for a reactive metal can take up most or all of the contact, as that may be only 11 Å thick", "the search is short and can miss the lowest arrangement, and the barriers have no image lowering or band bending", "the k-mesh is shifted to leave out the zone's centre, so states at a band's very edge aren't sampled; a negative barrier means that the Fermi level lies in the band, and its size is rough", "VASP supplied the band edges' small steps from the k-mesh to the true extrema, and the spin–orbit shift", "in choosing the cells, any more or less O than a stoichiometric face has was priced at whichever end of the semiconductor's range of chemical potentials favours it least"], "caution": "Some of these results are doubtful; see the notes after them.", "electron_barrier_eV": -0.17, "hole_barrier_eV": 2.67, "hse06_band_gap_eV": 2.5, "interface_energy_J_per_m2": -1.9, "interface_energy_with_no_reservoir_J_per_m2": -0.03, "values_are": "means over the cells", "cells_without_a_result": 0, "barrier_standard_error_eV": 0.27, "barrier_standard_error_is": "from the 0.27 eV by which such a contact's cells usually scatter", "chemical_potentials_against_the_elements_eV": {"Zn": -1.64, "O": -1.64, "Zr": -0.73, "Ru": -0.73}, "cells": [{"contact_face": "(100)", "contact_strains_percent": [6.9, -0.6], "area_angstrom2": 67.7, "formula": "O66Ru24Zn59Zr30", "electron_barrier_eV": -0.17, "hole_barrier_eV": 2.67, "interface_energy_J_per_m2": -1.9, "rough_electron_barriers_at_the_semiconductors_upper_and_lower_faces_from_the_field_in_its_middle_eV": [-0.03, -0.31], "k_mesh": [4, 4, 1], "largest_force_eV_per_angstrom": 0.098, "relaxation_settled": true, "thickest_mixed_layer_angstrom": 3.0, "contact_atoms": 54, "contact_atoms_over_3.6_angstrom_from_the_semiconductors": 27, "structure_from_the_learned_potential": {"lattice_angstrom": [[6.478, 0.0, 0.0], [0.0, 10.451, 0.0], [3.243, -5.042, 36.078]], "species": ["Zr", "Zr", "Zr", "Zr", "Zr", "Zr", "Ru", "Ru", "Ru", "Ru", "Ru", "Ru", "Zn", "Zr", "Zr", "Zr", "O", "Zr", "Zr", "O", "O", "O", "O", "O", "O", "O", "O", "Zn", "Zn", "Zn", "Zn", "Zn", "Zn", "O", "O", "Zn", "Zn", "O", "O", "O", "O", "O", "O", "Zn", "Zn", "Zn", "Zn", "Zn", "O", "Zn", "O", "Zn", "O", "Zn", "O", "Zn", "O", "Zn", "O", "Zn", "O", "Zn", "O", "Zn", "O", "Zn", "O", "Zn", "O", "Zn", "O", "Zn", "O", "Zn", "O", "Zn", "O", "Zn", "O", "Zn", "O", "Zn", "O", "Zn", "O", "Zn", "O", "Zn", "O", "Zn", "O", "Zn", "O", "Zn", "O", "Zn", "O", "Zn", "O", "Zn", "O", "Zn", "O", "Zn", "O", "Zn", "O", "Zn", "O", "Zn", "O", "Zn", "Zn", "Zn", "Zn", "O", "O", "O", "O", "O", "O", "O", "Zn", "Zn", "Zn", "O", "Zn", "Zn", "Zn", "Zn", "Zr", "Zn", "O", "O", "Zn", "O", "O", "O", "Zn", "Zr", "Zr", "O", "O", "O", "Zr", "Zr", "Zr", "Zr", "O", "Ru", "Ru", "Ru", "Ru", "Ru", "Ru", "Zr", "Zr", "Zr", "Zr", "Zr", "Zr", "Ru", "Ru", "Ru", "Ru", "Ru", "Ru", "Zr", "Zr", "Zr", "Zr", "Zr", "Zr", "Ru", "Ru", "Ru", "Ru", "Ru", "Ru"], "cartesian_positions_angstrom": [[4.837, 7.861, -14.637], [1.595, 7.882, -14.49], [4.837, 0.97, -14.363], [1.588, 0.956, -14.36], [1.582, 4.35, -14.294], [4.828, 4.331, -14.296], [-0.052, 9.659, -12.893], [3.19, 6.029, -12.929], [-0.102, 6.134, -12.894], [3.178, 9.757, -12.9], [3.168, 2.594, -12.829], [-0.026, 2.518, -12.826], [1.676, 7.935, -11.779], [4.654, 7.929, -11.639], [4.883, 0.74, -10.964], [1.647, 0.803, -11.036], [5.85, 9.332, -10.706], [1.576, 5.114, -10.851], [4.829, 4.931, -10.759], [1.716, 2.93, -10.55], [4.834, 2.849, -10.377], [1.526, 7.119, -9.954], [4.806, 6.949, -9.823], [3.24, 0.699, -9.535], [-0.003, 4.882, -9.451], [3.163, 4.998, -9.393], [0.133, 0.874, -9.47], [3.2, 2.762, -9.194], [0.07, 2.818, -9.198], [-0.057, 7.943, -9.273], [3.123, 7.233, -8.944], [3.242, 10.423, -7.628], [0.018, 10.522, -7.611], [3.224, 8.431, -7.482], [-0.014, 8.526, -7.475], [-0.009, 5.142, -7.429], [3.232, 5.057, -7.318], [3.239, 3.107, -7.318], [6.492, 3.163, -7.296], [4.852, 0.536, -6.632], [1.647, 0.534, -6.611], [1.607, 5.87, -6.6], [4.856, 5.858, -6.591], [4.862, 7.858, -6.512], [1.58, 7.87, -6.502], [4.876, 2.488, -6.428], [1.615, 2.483, -6.407], [4.857, 0.001, -4.674], [4.859, 8.473, -4.683], [4.861, 5.238, -4.646], [4.857, 3.262, -4.655], [1.621, -0.001, -4.663], [1.617, 8.472, -4.676], [1.617, 5.245, -4.65], [1.622, 3.27, -4.645], [3.239, 7.846, -3.74], [3.239, 5.866, -3.74], [3.239, 2.62, -3.74], [3.239, 0.64, -3.74], [6.478, 7.846, -3.74], [6.478, 5.866, -3.74], [6.478, 2.62, -3.74], [6.478, 0.64, -3.74], [6.478, 0.008, -1.87], [6.478, 8.479, -1.87], [6.478, 5.233, -1.87], [6.478, 3.253, -1.87], [3.239, 0.008, -1.87], [3.239, 8.479, -1.87], [3.239, 5.233, -1.87], [3.239, 3.253, -1.87], [4.858, 7.846, -0.935], [4.858, 5.866, -0.935], [4.858, 2.62, -0.935], [4.858, 0.64, -0.935], [1.619, 7.846, -0.935], [1.619, 5.866, -0.935], [1.619, 2.62, -0.935], [1.619, 0.64, -0.935], [1.619, 0.008, 0.935], [1.619, 8.479, 0.935], [1.619, 5.233, 0.935], [1.619, 3.253, 0.935], [4.858, 0.008, 0.935], [4.858, 8.479, 0.935], [4.858, 5.233, 0.935], [4.858, 3.253, 0.935], [6.478, 7.846, 1.87], [6.478, 5.866, 1.87], [6.478, 2.62, 1.87], [6.478, 0.64, 1.87], [3.239, 7.846, 1.87], [3.239, 5.866, 1.87], [3.239, 2.62, 1.87], [3.239, 0.64, 1.87], [3.239, 0.008, 3.74], [3.239, 8.479, 3.74], [3.239, 5.233, 3.74], [3.239, 3.253, 3.74], [6.478, 0.008, 3.74], [6.478, 8.479, 3.74], [6.478, 5.233, 3.74], [6.478, 3.253, 3.74], [1.621, 7.806, 4.601], [1.616, 5.835, 4.698], [1.614, 2.653, 4.7], [1.623, 0.667, 4.663], [4.856, 7.826, 4.615], [4.86, 5.852, 4.69], [4.864, 2.646, 4.681], [4.855, 0.662, 4.658], [1.578, 10.428, 6.462], [4.912, 10.461, 6.467], [4.863, 5.22, 6.533], [1.601, 5.237, 6.558], [1.61, 8.444, 6.479], [4.859, 8.477, 6.504], [4.894, 3.239, 6.619], [1.603, 3.249, 6.649], [0.007, 0.74, 7.388], [3.244, 0.643, 7.418], [3.242, 5.857, 7.455], [6.448, 7.778, 7.427], [3.257, 2.764, 7.5], [3.263, 7.909, 7.466], [6.46, 5.75, 7.546], [-0.0, 2.696, 7.683], [0.134, 10.254, 9.08], [1.533, 8.355, 9.272], [3.256, 5.992, 9.38], [3.19, 0.465, 9.417], [6.271, 5.264, 9.49], [3.351, 2.573, 9.523], [6.413, 3.2, 9.703], [5.703, 7.684, 9.848], [5.156, 0.535, 10.11], [1.402, 0.982, 10.366], [1.742, 5.013, 10.36], [3.43, 8.13, 10.55], [1.907, 3.117, 11.083], [5.157, 2.407, 11.186], [0.241, 8.526, 11.663], [3.826, 3.937, 11.655], [3.466, 0.977, 11.732], [1.332, 6.571, 11.778], [4.936, 9.755, 12.035], [4.624, 5.979, 12.026], [1.688, 10.038, 12.043], [0.257, 2.824, 12.466], [3.24, 8.051, 13.516], [0.03, 4.919, 13.486], [0.002, 0.858, 13.597], [3.236, 4.494, 13.669], [-0.005, 8.115, 13.77], [3.299, 1.024, 13.824], [1.62, 2.836, 14.975], [1.641, 6.312, 15.137], [4.862, 2.813, 15.107], [4.867, 6.314, 15.221], [1.647, 9.798, 15.282], [4.858, 9.785, 15.297], [3.221, 4.534, 16.751], [3.234, 1.147, 16.815], [3.23, 8.034, 16.846], [-0.007, 4.556, 16.722], [-0.002, 1.109, 16.77], [-0.01, 8.036, 16.876], [1.608, 2.84, 18.284], [1.606, 9.81, 18.481], [1.608, 6.309, 18.415], [4.844, 2.836, 18.362], [4.846, 9.808, 18.501], [4.852, 6.314, 18.452], [3.229, 4.576, 19.998], [3.222, 1.088, 20.014], [3.221, 8.06, 20.079], [-0.017, 4.574, 19.972], [-0.025, 1.076, 20.001], [-0.019, 8.069, 20.088]]}, "structure_relaxed_in_r2scan": {"lattice_angstrom": [[6.478, 0.0, 0.0], [0.0, 10.451, 0.0], [3.314, -5.058, 36.035]], "species": ["Zr", "Zr", "Zr", "Zr", "Zr", "Zr", "Ru", "Ru", "Ru", "Ru", "Ru", "Ru", "Zn", "Zr", "Zr", "Zr", "O", "Zr", "Zr", "O", "O", "O", "O", "O", "O", "O", "O", "Zn", "Zn", "Zn", "Zn", "Zn", "Zn", "O", "O", "Zn", "Zn", "O", "O", "O", "O", "O", "O", "Zn", "Zn", "Zn", "Zn", "Zn", "O", "Zn", "O", "Zn", "O", "Zn", "O", "Zn", "O", "Zn", "O", "Zn", "O", "Zn", "O", "Zn", "O", "Zn", "O", "Zn", "O", "Zn", "O", "Zn", "O", "Zn", "O", "Zn", "O", "Zn", "O", "Zn", "O", "Zn", "O", "Zn", "O", "Zn", "O", "Zn", "O", "Zn", "O", "Zn", "O", "Zn", "O", "Zn", "O", "Zn", "O", "Zn", "O", "Zn", "O", "Zn", "O", "Zn", "O", "Zn", "O", "Zn", "O", "Zn", "Zn", "Zn", "Zn", "O", "O", "O", "O", "O", "O", "O", "Zn", "Zn", "Zn", "O", "Zn", "Zn", "Zn", "Zn", "Zr", "Zn", "O", "O", "Zn", "O", "O", "O", "Zn", "Zr", "Zr", "O", "O", "O", "Zr", "Zr", "Zr", "Zr", "O", "Ru", "Ru", "Ru", "Ru", "Ru", "Ru", "Zr", "Zr", "Zr", "Zr", "Zr", "Zr", "Ru", "Ru", "Ru", "Ru", "Ru", "Ru", "Zr", "Zr", "Zr", "Zr", "Zr", "Zr", "Ru", "Ru", "Ru", "Ru", "Ru", "Ru"], "cartesian_positions_angstrom": [[4.764, 7.878, -14.686], [1.515, 7.883, -14.512], [4.77, 0.964, -14.375], [1.527, 0.935, -14.396], [1.513, 4.358, -14.311], [4.766, 4.313, -14.293], [-0.104, 9.654, -12.969], [3.161, 6.075, -12.969], [-0.135, 6.121, -12.923], [3.141, 9.713, -12.943], [3.078, 2.604, -12.828], [-0.086, 2.427, -12.863], [1.647, 7.948, -11.798], [4.7, 7.909, -11.652], [4.895, 0.807, -10.97], [1.622, 0.866, -11.078], [5.888, 9.389, -10.773], [1.586, 5.14, -10.872], [4.827, 4.897, -10.767], [1.826, 2.956, -10.532], [4.827, 2.863, -10.195], [1.512, 7.183, -9.96], [4.846, 7.005, -9.816], [3.232, 0.705, -9.542], [0.02, 4.893, -9.464], [3.168, 5.065, -9.388], [0.164, 0.887, -9.459], [3.192, 2.744, -9.119], [0.116, 2.84, -9.206], [-0.047, 8.033, -9.285], [3.137, 7.299, -9.016], [3.242, 10.441, -7.669], [0.029, 10.559, -7.625], [3.226, 8.451, -7.486], [-0.012, 8.564, -7.461], [-0.002, 5.178, -7.478], [3.233, 5.109, -7.367], [3.239, 3.159, -7.259], [6.507, 3.194, -7.285], [4.852, 0.555, -6.629], [1.66, 0.55, -6.596], [1.605, 5.89, -6.587], [4.864, 5.877, -6.586], [4.862, 7.877, -6.531], [1.589, 7.889, -6.522], [4.89, 2.513, -6.442], [1.616, 2.503, -6.399], [4.856, 0.004, -4.702], [4.858, 8.476, -4.673], [4.862, 5.242, -4.675], [4.859, 3.265, -4.636], [1.622, -0.003, -4.682], [1.617, 8.472, -4.665], [1.615, 5.252, -4.677], [1.62, 3.279, -4.615], [3.239, 7.846, -3.74], [3.239, 5.866, -3.74], [3.239, 2.62, -3.74], [3.239, 0.64, -3.74], [6.478, 7.846, -3.74], [6.478, 5.866, -3.74], [6.478, 2.62, -3.74], [6.478, 0.64, -3.74], [6.478, 0.008, -1.87], [6.478, 8.479, -1.87], [6.478, 5.233, -1.87], [6.478, 3.253, -1.87], [3.239, 0.008, -1.87], [3.239, 8.479, -1.87], [3.239, 5.233, -1.87], [3.239, 3.253, -1.87], [4.858, 7.846, -0.935], [4.858, 5.866, -0.935], [4.858, 2.62, -0.935], [4.858, 0.64, -0.935], [1.619, 7.846, -0.935], [1.619, 5.866, -0.935], [1.619, 2.62, -0.935], [1.619, 0.64, -0.935], [1.619, 0.008, 0.935], [1.619, 8.479, 0.935], [1.619, 5.233, 0.935], [1.619, 3.253, 0.935], [4.858, 0.008, 0.935], [4.858, 8.479, 0.935], [4.858, 5.233, 0.935], [4.858, 3.253, 0.935], [6.478, 7.846, 1.87], [6.478, 5.866, 1.87], [6.478, 2.62, 1.87], [6.478, 0.64, 1.87], [3.239, 7.846, 1.87], [3.239, 5.866, 1.87], [3.239, 2.62, 1.87], [3.239, 0.64, 1.87], [3.239, 0.008, 3.74], [3.239, 8.479, 3.74], [3.239, 5.233, 3.74], [3.239, 3.253, 3.74], [6.478, 0.008, 3.74], [6.478, 8.479, 3.74], [6.478, 5.233, 3.74], [6.478, 3.253, 3.74], [1.621, 7.806, 4.618], [1.617, 5.833, 4.679], [1.614, 2.649, 4.724], [1.624, 0.667, 4.655], [4.857, 7.84, 4.654], [4.86, 5.864, 4.672], [4.864, 2.645, 4.704], [4.855, 0.663, 4.649], [1.605, 10.439, 6.49], [4.906, 10.481, 6.489], [4.862, 5.256, 6.544], [1.616, 5.26, 6.568], [1.59, 8.463, 6.444], [4.881, 8.496, 6.516], [4.891, 3.274, 6.603], [1.618, 3.271, 6.638], [0.011, 0.783, 7.365], [3.259, 0.697, 7.41], [3.248, 5.888, 7.444], [6.479, 7.797, 7.462], [3.269, 2.768, 7.523], [3.255, 8.009, 7.514], [6.468, 5.76, 7.533], [0.003, 2.73, 7.666], [0.213, 10.321, 9.07], [1.555, 8.397, 9.302], [3.137, 6.123, 9.353], [3.153, 0.44, 9.448], [6.302, 5.287, 9.514], [3.358, 2.554, 9.526], [6.408, 3.22, 9.669], [5.655, 7.669, 9.852], [5.152, 0.487, 10.087], [1.393, 1.082, 10.456], [1.768, 5.005, 10.376], [3.416, 8.128, 10.671], [1.936, 3.122, 11.106], [5.199, 2.38, 11.127], [0.212, 8.48, 11.713], [3.866, 3.917, 11.668], [3.49, 0.983, 11.77], [1.34, 6.58, 11.774], [4.922, 9.78, 12.06], [4.618, 5.935, 12.026], [1.656, 10.033, 12.039], [0.232, 2.872, 12.487], [3.229, 8.055, 13.595], [0.019, 4.941, 13.451], [-0.028, 0.869, 13.624], [3.243, 4.468, 13.702], [-0.022, 8.124, 13.804], [3.272, 1.013, 13.838], [1.588, 2.807, 14.945], [1.627, 6.309, 15.122], [4.838, 2.815, 15.126], [4.862, 6.337, 15.206], [1.624, 9.784, 15.272], [4.843, 9.775, 15.295], [3.214, 4.558, 16.74], [3.222, 1.117, 16.813], [3.218, 8.038, 16.839], [-0.015, 4.548, 16.733], [-0.014, 1.095, 16.789], [-0.015, 8.034, 16.863], [1.599, 2.827, 18.217], [1.598, 9.796, 18.472], [1.602, 6.298, 18.386], [4.836, 2.822, 18.335], [4.843, 9.787, 18.479], [4.843, 6.297, 18.411], [3.228, 4.569, 19.936], [3.223, 1.075, 19.96], [3.22, 8.053, 19.995], [-0.022, 4.561, 19.921], [-0.032, 1.059, 19.948], [-0.015, 8.048, 20.025]]}}], "notes_on_the_results": {"notes": ["in cell 1 one or more of the contact's atoms have at least four O neighbours, as in their oxide, which the mixed layer's thickness can miss; the barrier is that of this reacted interface", "in cell 1 the two interfaces together hold much more O than the semiconductor's formula gives, as the search could add and remove atoms; a real contact with less O to draw on could have another barrier", "at electron barriers under 0.37 eV the Fermi level is inside r²SCAN's own conduction band, whose electrons may hold the barrier up", "in its cell the two crystals have mixed, so the interface isn't abrupt: the barrier there is that of the mixed layer found, and not of the contact's own crystal and face, and the interface energy includes the heat of that reaction, as far as this thin cell and short search let it go", "the search could add or remove atoms at the chemical potentials given, as if from a reservoir, and the interface energy includes what that gained; had the two crystals been their only source, with pure elements left over, the same cells would give −0.03 J/m², or less if those elements reacted in turn"]}, "run_times": ["structure search with the learned potential PET-MAD (179 atoms): 905 s on 16 vCPUs (AMD EPYC).", "r²SCAN relaxation in our DFT code (179 atoms): 326 s on 16 vCPUs (AMD EPYC).", "r²SCAN single point in our DFT code (179 atoms): 997 s on 16 vCPUs (AMD EPYC)."]}